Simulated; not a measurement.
{"formula": "SrCa2", "space_group": "P-3m1", "property": "a calculation that gave no result", "of": {"calculation": "magnetocrystalline anisotropy", "settings": {"functional": "r2SCAN", "self-consistent": false}}, "method": {"name": "magnetocrystalline anisotropy, for the crystal as relaxed in r²SCAN", "program": "dft"}, "caution": "The crystal's structure or ground state is in some doubt; see the notes after the results.", "structure": {"cell": {"a": 4.067, "c": 9.914}, "sites": [["Sr", "1a", 0, 0, 0], ["Ca", "2d", "1/3", "2/3", 0.3409]], "relaxed_in": "r²SCAN", "starting_structure": "a calculated one from the Alexandria database"}, "ground_state": {"method": "r²SCAN", "program": "dft", "energy_above_hull_meV_per_atom": 30, "magnetic_order": "ferromagnetic", "kind_of_order_is_decided_in_this_method": false}, "notes_on_the_results": {"notes": ["The anisotropy is not settled, since the spins' response to spin–orbit coupling could not be solved.", "The remaining notes are on the crystal's structure and ground state.", "Another structure of this formula, one built by analogy in space group P-62m, lies 29 meV per atom below the crystal.", "The magnetic order is undecided, since a rougher run with opposed spins, which are slight within the atomic spheres, ended near or below parallel spins and wasn't followed up. DFT often gives a metal weak moments that the real one lacks, so this one's may not be real."]}, "run_times": {"this_calculation": ["r²SCAN single point with force-theorem magnetic anisotropy, stopped by an error (3 atoms, 243 k-points, spin-polarised): 14 s on 16 vCPUs (AMD EPYC)."]}}